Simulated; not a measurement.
{"formula": "Ba5Er8Zn4O21", "space_group": "I4/m", "property": "band gap under pressure", "method": {"name": "r²SCAN, from cells of slightly less and more volume with the shape and atoms relaxed, at 0 K", "program": "our DFT code", "known_error": "In our tests of r²SCAN on nine mostly stiff crystals without moments, the gap's dE/d ln V was on average 1.0 eV from the measured one and its dE/dP 7 meV per GPa, though a soft crystal's error per GPa can be many times that; none of those tests used our PAW files with 4f in the core."}, "notes": ["With 4f held in the core, the band edges are those of the other electrons, and the real crystal may have a 4f level between them.", "The remaining notes are on the crystal's structure and ground state.", "Er is calculated as trivalent, with its 4f electrons held in the core, so their moment and levels are left out. Its PAW file is pslibrary's, regenerated with an added f projector that was set by agreement with VASP.", "The gap in r²SCAN is usually too narrow, but the 4f levels that are left out, above all Pr's and Tb's, can really lie inside a wide gap, and make the real one narrower still."], "caution": "Some of these results are doubtful; see the notes after them.", "values": {"gap_slope_with_pressure_meV_per_GPa": 0.2, "gap_slope_with_log_volume_eV": -0.03, "least_direct_gap_slope_with_log_volume_eV": -0.17, "hydrostatic_bulk_modulus_GPa": 137}, "structure": {"cell": {"a": 13.642, "c": 5.661}, "sites": [["Ba", "2a", 0, 0, 0], ["Ba", "8h", 0.1398, 0.4641, 0], ["Er", "8h", 0.168, 0.7525, 0], ["Er", "8h", 0.3577, 0.5881, 0], ["Zn", "8h", 0.0405, 0.2498, 0], ["O", "2b", 0, 0, 0.5], ["O", "8h", 0.0386, 0.6294, 0], ["O", "16i", 0.0482, 0.8226, 0.2502], ["O", "16i", 0.1481, 0.2574, 0.2481]], "relaxed_in": "r²SCAN", "starting_structure": "a measured one from the Crystallography Open Database"}, "ground_state": {"method": "r²SCAN", "program": "our DFT code", "energy_above_hull_meV_per_atom": 0, "band_gap_eV": 3.9, "magnetic_order_without_4f_moments": "none"}, "notes_on_the_results": {"notes": ["With 2% less and more volume (steps of 0.02 in ln V), and the shape and atoms relaxed, the pressure changes by +2.87 and −2.61 GPa, which is a bulk modulus of 137 GPa. Each 1% of volume changes a by 0.36% and c by 0.28%.", "The r²SCAN gap changes by −1 meV when squeezed and by −2 meV when stretched, so dE/d ln V is −0.03 eV and dE/dP is 0.2 meV per GPa. The two sides differ, so that slope is rough.", "The least direct gap changes by +2 meV when squeezed and by −5 meV when stretched, so its dE/d ln V is −0.17 eV and its dE/dP is 1.2 meV per GPa. The two sides differ, so that slope is rough.", "A slope of under 1 eV in the volume is within the method's error, so even its sign is unsure."]}, "run_times": {"this_property": ["Our DFT code, r²SCAN relaxation in a fixed cell, 5 runs (38 atoms, 81 k-points): from 19 s (2 steps) to 43 s (5 steps) on 16 vCPUs (AMD EPYC), summing to 2.7 min.", "Our DFT code, r²SCAN single point with band energies, 3 runs (38 atoms, 24 k-points, bands at 36 k-points): 22 to 26 s each on 16 vCPUs (AMD EPYC), summing to 72 s.", "Together these used 62 vCPU-minutes."]}}